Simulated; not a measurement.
{"formula": "MgB2", "space_group": "P6/mmm", "property": "a first look at the mean thermal expansion and, from orthorhombic up, each axis's", "method": {"name": "quasi-harmonic phonons in a learned potential, starting from the crystal as relaxed in r²SCAN", "program": "the learned potential PET-OMAD", "settings": {"potential": "PET-OMAD"}, "run_in": "PET-OMAD", "by_quantity": ["bulk modulus: PET-OMAD, Reuss's bound at 300 K, on a structure that the potential relaxed and DFT didn't", "Grüneisen parameter: PET-OMAD, quasi-harmonic to first order, on a structure that the potential relaxed and DFT didn't, at 300 K", "heat capacity: PET-OMAD, quasi-harmonic to first order, at constant pressure, on a structure that the potential relaxed and DFT didn't, at 300 K", "linear thermal expansion: PET-OMAD, quasi-harmonic to first order, on a structure that the potential relaxed and DFT didn't, at 300 K; a mean over directions", "mean linear thermal expansion: PET-OMAD, quasi-harmonic to first order, on a structure that the potential relaxed and DFT didn't; a mean over directions"], "in_general": "The potential, not DFT, relaxes the crystal, whose phonons are calculated with it pulled and pushed. Grüneisen's relation gives the expansion, at the volume of 0 K. A potential's phonons can change erratically with strain. Which axis expands most is often wrong. The potential gives the forces and stresses. Our own scripts relax the crystal and take its compliance and force constants by finite differences, phonopy interpolates those, and the scripts sum over the modes.", "caveats": ["In our test PET-OMAD ranked the axes rightly for only 11 of 22 crystals. It leaves out electrons, spins, defects, melting and other changes of phase, and any anharmonicity beyond the modes' shift with strain.", "This first-order formula was chosen here over the full quasi-harmonic one because it matched measured expansions better, and this crystal may have been among those compared."]}, "caution": "Some of these results are doubtful; see the notes after them.", "structure": {"cell": {"a": 3.068, "c": 3.514}, "sites": [["Mg", "1a", 0, 0, 0], ["B", "2d", "1/3", "2/3", 0.5]], "relaxed_in": "r²SCAN", "starting_structure": "a measured one from the Crystallography Open Database"}, "values": {"mean_linear_thermal_expansion_at_300_K_by_a_learned_potential_in_10⁻⁶/K": 7.8, "mean_linear_thermal_expansion_from_300_to_1000_K_by_a_learned_potential_in_10⁻⁶/K": 10.2, "mean_Grüneisen_parameter_at_300_K_by_a_learned_potential": 1.23, "thermal_pressure_coefficient_at_300_K_by_a_learned_potential_in_MPa/K": 3.45, "Reuss_bulk_modulus_at_300_K_by_a_learned_potential_in_GPa": "146.6 (and 146.7 at 0 K without vibrations)", "heat_capacity_at_constant_pressure_at_300_K_by_a_learned_potential_in_J/(K·mol_of_atoms)": 16.3, "thermal_expansion_along_a_at_300_K_by_a_learned_potential_in_10⁻⁶/K": 6.7, "thermal_expansion_along_b_at_300_K_by_a_learned_potential_in_10⁻⁶/K": 6.7, "thermal_expansion_along_c_at_300_K_by_a_learned_potential_in_10⁻⁶/K": 10.2}, "notes_on_the_results": {"notes": ["Thermal expansion, quasi-harmonic to first order, in the learned potential PET-OMAD, which learned PBEsol. The potential itself relaxed the crystal, to 9.48 Å³ per atom, and every value here is for that structure, which DFT didn't relax. The phonons are on a dense mesh, with the crystal pulled and pushed a little. The axes are those of its cell in P6/mmm, with a = 3.06 and c = 3.50 Å. The values along them are very unsure: the length of our pulls alone can part two equivalent directions by 10 × 10⁻⁶/K, as it did when hcp Zr was treated as orthorhombic. In our test PET-OMAD ranked the axes rightly for only 11 of 22 crystals. It leaves out electrons, spins, defects, melting and other changes of phase, and any anharmonicity beyond the modes' shift with strain.", "At 300 K the mean linear coefficient is 7.8 × 10⁻⁶/K: 6.7 across c and 10.2 along c. The mean coefficient is 2.0 at 100 K, 5.6 at 200 K, 9.1 at 400 K, 9.9 at 500 K, 10.7 at 700 K, 11.2 at 1000 K and 11.4 at 1300 K, and averages 10.2 from 300 to 1000 K. The modes and the stiffness are kept as at 0 K, so a real crystal's coefficient usually rises further when hot.", "At 300 K the coefficient is the mean Grüneisen parameter, 1.23, times the heat capacity, 2.80 J/(K cm³), over three times the bulk modulus, 146.7 GPa by Reuss's bound, all at the volume that zero-point motion gives at 0 K. The first two multiply to the thermal pressure coefficient, by which the pressure rises at fixed volume: 3.45 MPa/K.", "The lowest third of the modes, at 253 cm⁻¹ on average and with 89% of their kinetic energy on Mg, have a Grüneisen parameter of 1.38, and add 4.0 × 10⁻⁶/K to the mean coefficient. For the middle third (467 cm⁻¹, 90% on B) those are 1.13 and 2.5, and for the highest (733 cm⁻¹, 99% on B) 1.07 and 1.4.", "If the cell were held, the thermal pressure would grow by 3.56 across c and 3.32 along c, in MPa/K. The compliances that turn that into strain, at the volume of 0 K, are S₁₁ + S₁₂ = 1.95, S₁₃ = −0.08 and S₃₃ = 3.24 per TPa.", "Zero-point motion changes the static crystal's volume by +1.18%, and warming to 300 K by a further +0.34%. That takes the bulk modulus from the static crystal's 146.7 GPa to 146.6. The heat capacity at 300 K is 16.2 J/(K·mol of atoms) at constant volume, and 16.3 at constant pressure."], "on_the_method": {"caveats": ["The phonons are on a dense mesh, with the crystal pulled and pushed a little. The axes are those of its cell in P6/mmm, with a = 3.06 and c = 3.50 Å. The values along them are very unsure: the length of our pulls alone can part two equivalent directions by 10 × 10⁻⁶/K, as it did when hcp Zr was treated as orthorhombic."]}}, "run_times": {"this_calculation": ["The learned potential PET-OMAD, relaxation (3 atoms): 10 s on 4 vCPUs (AMD EPYC).", "The learned potential PET-OMAD, relaxation, and quasi-harmonic phonons in supercells (3-atom unit cell): 58 s on 4 vCPUs (AMD EPYC).", "Together these used 4.5 vCPU-minutes."]}}